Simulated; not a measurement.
{"formula": "Sc3Cu2Ga", "space_group": "P-3m1", "property": "orbital make-up of the electronic states", "method": {"name": "r²SCAN, with Löwdin's projections of the states", "program": "our DFT code", "known_error": "In our tests on 61 crystals, our DFT code and VASP agreed within 0.05 eV on a centre and 1 point on a share nine times in ten, but another choice of orbitals often changes a share by 10 to 60% of itself, and typically moves a centre by 0.1 eV, or by 0.3 for an early metal's d and 0.7 for a metal's p."}, "notes": ["Our DFT code projects the states on free atoms' orbitals, made orthogonal by Löwdin's method, and our own script averages over energy, so counts and shares are approximate.", "A shell's centre is the mean energy of the middle 80% of its filled states, over all its element's atoms, and its marks are the means around their 10% and 90% points. Its count includes its share of the bonds, so a formally empty shell has one too.", "Energies are from the Fermi level, and states are counted down to −12 eV, or −17 for Sc 3d, Ga 4s and Ga 4p. A shell may have gaps between its marks, so its centre is a mean and needn't be a level. Weight in a distant band can pull a mark far out, and the centre too.", "Densities of states are of both spins, and are converged to about 5%, except beside narrow peaks and in dips. Those at the Fermi level are averaged over about 0.1 eV, so beside a steep edge they take in its tail.", "The rest of the states lies in shells that aren't named, such as most elements' outer s, or in no orbital, as between the atoms. Most metals' empty p shells aren't projected on, so their neighbours' counts and shares take in part of that weight.", "The d shell of Sc is wide enough to take in part of the neighbours' states, so its weight in the filled states and at the Fermi level can be too high."], "values": {"filled_shells": {"Sc 3d": {"electrons_per_atom": 1.9, "centre_eV": -1.92, "lower_mark_eV": -4.5, "upper_mark_eV": -0.2}, "Cu 3d": {"electrons_per_atom": 9.7, "centre_eV": -3.29, "lower_mark_eV": -3.7, "upper_mark_eV": -2.7}, "Ga 4s": {"electrons_per_atom": 1.3, "centre_eV": -6.66, "lower_mark_eV": -7.8, "upper_mark_eV": -3.3}, "Ga 4p": {"electrons_per_atom": 2.9, "centre_eV": -2.26, "lower_mark_eV": -4.6, "upper_mark_eV": -0.7}}, "states_at_the_fermi_level_per_eV_per_atom": 0.68, "mean_states_per_eV_per_atom_in_ranges_from_the_fermi_level": {"−1.5 to 0 eV": 0.6, "−0.3 to 0 eV": 0.63, "0 to 0.3 eV": 0.73, "0 to 1.5 eV": 0.86}, "shares_at_the_fermi_level_percent": {"Sc 3d": 64, "Ga 4p": 9, "Cu 3d": 6, "the rest": 20}, "states_at_the_fermi_level_per_eV_per_atom_of_its_element": {"Sc 3d": 0.87, "Cu 3d": 0.13, "Ga 4s": 0.014, "Ga 4p": 0.35}}, "structure": {"cell": {"a": 4.634, "c": 11.345}, "sites": [["Sc", "2c", 0, 0, 0.244], ["Sc", "2d", "1/3", "2/3", 0.0783], ["Sc", "2d", "1/3", "2/3", 0.5839], ["Cu", "1a", 0, 0, 0], ["Cu", "1b", 0, 0, 0.5], ["Cu", "2d", "1/3", "2/3", 0.8328], ["Ga", "2d", "1/3", "2/3", 0.3323]], "relaxed_in": "r²SCAN", "starting_structure": "a calculated one from the Alexandria database"}, "ground_state": {"method": "r²SCAN", "program": "our DFT code", "energy_above_hull_meV_per_atom": 7, "magnetic_order": "none"}, "notes_on_the_results": {"notes": ["Within 1.5 eV of the Fermi level the density of states, per eV and atom and averaged over about 0.1 eV, is highest (1.22) at +1.30 eV. Within 1.5 eV of the Fermi level it is lowest (0.26) at +0.85 eV."]}, "run_times": {"this_property": ["Our DFT code, r²SCAN single point with density of states (12 atoms, 243 k-points, 1,536-point k-mesh for the density of states): 22 s on 16 vCPUs (AMD EPYC)."]}}